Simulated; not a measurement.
{"formula": "MnRh2Ir5", "space_group": "I4/mmm", "property": "optical response and colour of a metal", "method": {"name": "r²SCAN", "program": "dft", "known_error": "In our tests on 21 metals, its reflectance near 633 nm missed the measured one by 4 percentage points in the median, but by 19 to 28 in copper, TiN and AuAl₂, and in an earlier test by 38 in VN."}, "notes": ["The spectrum is that of independent particles, without local fields or spin–orbit coupling. The free electrons' damping isn't calculated, but taken as 0.1 eV. The transitions between bands are smeared by 0.1 eV, and their lifetimes, which would smooth peaks and dips, are left out.", "A reflectance is a flat surface's at normal incidence, and the colour is that of its mirror reflection in daylight. They and ε are means over polarisations. The film is free-standing and has that mean ε, and the sunlight is AM1.5G. The sphere is far smaller than the wavelength, and a value for a range is a mean over photon energy.", "These are the figures of the magnetic order that is given, and can change much with that order. The plasma energy and colour can be far off if the moments are false.", "The lowest plasmon is taken as the first energy at which ε₁ rises through zero with an ε₂ under 2, or under 5 if that zero is sharp.", "The remaining notes are on the crystal's structure and ground state.", "r²SCAN can give a metal moments that are too large, or that the real one lacks, and can choose the wrong order."], "values": {"unscreened_plasma_energy_of_free_electrons_eV": 5.92, "least_unscreened_plasma_energy_over_polarisations_eV": 4.44, "polarisation_of_plasmon_and_onset": "across c", "lowest_plasmon_eV": null, "interband_onset_eV": null, "reflectance_percent": {"450 nm": 71, "550 nm": 73, "633 nm": 75, "650 nm": 75}, "permittivity_at_633_nm": {"ε1": -23, "ε2": 41}, "interband_ε2": {"0.5 eV": 209, "0.75 eV": 134, "1 eV": 83, "1.25 eV": 57, "1.5 eV": 48, "2 eV": 39, "3 eV": 21, "5 eV": 5.6}, "plasmonic_quality_−ε1/ε2_at_633_nm": 0.57, "colour_CIELAB": {"L*": 89, "a*": 0, "b*": 2, "C*": 2}, "sunlight_absorbed_by_an_opaque_piece_percent": 23, "daylight_through_a_10_nm_film_percent": 9, "width_of_hyperbolic_range_eV": 0.0, "absorption_of_a_small_sphere_in_water_um2_per_um3": {"400 to 700 nm": 7.3, "700 to 1350 nm": 2.0}, "mean_interband_ε2_from_800_to_2500_nm": 97}, "structure": {"cell": {"a": 3.814, "c": 15.328}, "sites": [["Mn", "2a", 0, 0, 0], ["Rh", "4e", 0, 0, 0.2495], ["Ir", "2b", 0, 0, 0.5], ["Ir", "8g", 0, 0.5, 0.1245]], "relaxed_in": "r²SCAN", "starting_structure": "a calculated one from the Alexandria database"}, "ground_state": {"method": "r²SCAN", "program": "dft", "energy_above_hull_meV_per_atom": 18, "magnetic_order": "ferromagnetic"}, "notes_on_the_results": {"notes": ["The free electrons' plasma energy is 5.92 eV (6.5 across c and 4.4 along c). The plasmon is given for light polarised across c, where the crystal conducts best. That polarisation's ε₁ first rises through zero at 8.71 eV, but with an ε₂ of 2.8 that is too damped to count as a plasmon. With such a loss a zero counts only if its width is under a fifth of its energy, and this one's width is 2.87 eV. That polarisation has no plasmon up to 24 eV.", "For light polarised across c, the ε₂ of the transitions between bands is already over 1 at 0.3 eV, the lowest energy that is looked at, so no onset is given.", "The absorption of a small sphere of it in water has no strong, clear peak between 0.5 and 5 eV, but rises to 59 μm² per μm³ by 5 eV. The sphere's plasmon needs ε₁ near −3.5 and a small ε₂."]}, "run_times": {"this_property": ["r²SCAN single point with independent-particle optics (8 atoms, 784 k-points, 392-point k-mesh for the optics, 146 bands, k·p interpolation between the k-points, spin-polarised): 2.8 min on 4 vCPUs (AMD EPYC)."]}}